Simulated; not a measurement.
{"formula": "Ba3Sr3Sb2N2", "space_group": "P6_3/mmc", "property": "band gap", "method": {"name": "HSE06, without phonons or spin–orbit coupling, but for the values that name the coupling", "program": "dft", "known_error": "In our tests on 150 semiconductors to which it gave 1 to 4 eV, HSE06 missed the measured gap by 0.3 eV on average, and was up to about 1 eV too narrow in ionic ones."}, "notes": ["The change that spin–orbit coupling makes to the gap is from HSE06 made self-consistent with it.", "In our tests on 16 gaps under 4 eV, HSE06 with the coupling was 0.2 eV narrower than measured on average, and it can be 1 eV narrower in an ionic crystal."], "values": {"band_gap_eV": 1.34, "gap_type": "direct", "valence_top_at": "Γ", "conduction_bottom_at": "Γ", "least_direct_gap_eV": 1.34, "band_gap_with_spin_orbit_eV": 1.25, "least_direct_gap_with_spin_orbit_eV": 1.25}, "structure": {"cell": {"a": 7.428, "c": 12.553}, "sites": [["Ba", "6h", 0.8277, 0.6554, 0.25], ["Sr", "6g", 0.5, 0, 0], ["Sb", "2a", 0, 0, 0], ["Sb", "2c", "1/3", "2/3", 0.25], ["N", "4f", "1/3", "2/3", 0.6147]], "relaxed_in": "r²SCAN+rVV10", "starting_structure": "a calculated one from the Materials Project"}, "ground_state": {"method": "r²SCAN+rVV10", "program": "dft", "energy_above_hull_meV_per_atom": 12, "band_gap_eV": 0.97, "band_gap_with_spin_orbit_eV": 0.91, "magnetic_order": "none"}, "run_times": {"this_property": ["HSE06 single point with band energies (20 atoms, 48 k-points, bands at 3 k-points): 44 s on 32 vCPUs (Intel Xeon).", "HSE06 single point (20 atoms, 18 k-points): 23 s on 16 vCPUs (AMD EPYC).", "HSE06+SOC single point (20 atoms, 18 k-points): 45 s on 32 vCPUs (AMD EPYC).", "Together these used 54 vCPU-minutes."]}}